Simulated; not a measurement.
{"material": "amorphous SiO₂/largely crystalline HfO₂ with an oxide layer of 50% Ba and 50% W", "family": "dipole layers between amorphous silica and largely crystalline hafnia", "design": {"dopant": "Ba", "codopant": "W", "share": 50}, "added_cations_1e14_per_cm2": {"Ba": 3.63, "W": 3.63}, "method": "Learned potentials made this structure. NEP89 quenched the two films, and PET-MAD relaxed them, and then, with every mass set to 25 u, melted the middle of the stack at 5000 K, held it at 3200 K for 4.5 ps, cooled it to 1400 K in 9 ps and then to 100 K, and relaxed it. r²SCAN at 500 eV (PAW, Γ point, dipole correction) then relaxed it for up to 12 steps, towards 0.12 eV/Å. Atoms tagged 0 stayed where the potentials put them, and those tagged 2 moved as one body. The undoped stacks' and crystalline oxides' values were calculated beforehand in the DFT code, with the same PAW files. A threshold shift is the vacuum step of a blank, which is the same stack with a layer of HfO₂, less this stack's.", "check_against_measurements": "This method missed its check: for six elements, differences between mean shifts were 0.32 V off, where 0.25 was allowed and predicting no change gives 0.44. That supports a large change's direction, and not its size. The other quantities are unchecked. No measured shift was compared for Ba. No measured shift was compared for W.", "limits": "There is no silicon channel, gate metal or fixed charge, and the layer was put at the interface by hand. The potentials have no explicit long-range electrostatics. PET-MAD's energies favour large dipoles more than r²SCAN's do, so it probably exaggerates differences between layers. The slab's free faces can set its gap. The melt's height is fixed by an assumed volume for each oxide, which the added thickness mostly repeats.", "note": "This is one small glass. Its step scatters from glass to glass by 0.6 to 1.2 V, depending on the layer, so only the mean of many is a prediction. A state's shares are as the DFT code divides it among the atoms, and another division would give other shares.", "zero_of_the_shifts": "The blank only adds HfO₂ to HfO₂, which should shift nothing, yet its vacuum step lies 0.26 ± 0.05 V from that of the stack with no layer, for an unknown cause. So the zero of these shifts is unsure by about that much, and those from the blank were mostly more negative than the measured ones.", "threshold_shift_of_all_cells_V": {"mean": -0.804, "standard_error": 0.086, "cells": 128, "mean_from_the_stack_with_no_layer": -0.54}, "r2SCAN": {"vacuum_step_hafnia_less_silica_eV": -0.884, "slab_gap_eV": 2.831, "highest_filled_state_shares": {"Si": 0.04, "O": 0.94, "Hf": 0.0, "Ba": 0.01, "W": 0.01}, "lowest_empty_state_shares": {"Si": 0.03, "O": 0.38, "Hf": 0.0, "Ba": 0.0, "W": 0.59}, "threshold_shift_V": -0.357, "largest_force_left_eV_per_angstrom": 0.15, "dopants": {"Ba": {"effective_coordination_number": 6.02, "oxygen_bond_angstrom": 2.726, "share_of_its_oxygens_on_Si": 0.38, "share_of_its_oxygens_on_Hf": 0.38}, "W": {"effective_coordination_number": 4.34, "oxygen_bond_angstrom": 1.819, "share_of_its_oxygens_on_Si": 0.32, "share_of_its_oxygens_on_Hf": 0.37}}, "Si_O_Si_bridges": 43, "oxygens_on_one_Si": 10, "O_O_bonds": 0}, "structure_from_the_learned_potentials": {"cell_angstrom": [10.5, 10.5, 30.0], "elements": "Si Si O O O O Si Si O Si Si Si O O Si O O O O O Si Si Si O Si Si O O Si Si O Si O O O O O Si Si O O O O O O O O O O O Si O Si O O O Si O O O Si O O O O O O O O Si Si O O O O O Hf Hf Hf O O O Hf O O O O O Hf O Hf O Hf O O O O Hf O O Hf O Hf Hf Hf O O Hf Hf O Hf O O O O O Hf O O O O O Hf Hf Hf O Hf O Hf O O O O O O Hf O O O O O Hf O Hf O Ba W Ba Ba O W O O O W O O O Ba O O O O O O O O W", "tags": "111011101000100000101010100111110001000011100110010010100101111001100101112111111212122221212121122212221112112222121112212121122211112222221121111111111111111111111111", "positions_angstrom": [[5.125, 1.922, 13.358], [8.244, 0.941, 9.1], [1.99, 5.742, 9.513], [2.651, 1.291, 7.132], [4.512, 0.868, 12.267], [7.945, 10.234, 11.933], [4.345, 9.739, 12.268], [8.625, 1.405, 6.023], [7.74, 7.719, 12.704], [2.862, 2.906, 7.063], [1.826, 6.92, 8.416], [10.411, 3.842, 5.973], [3.872, 9.197, 13.674], [6.499, 3.457, 7.296], [7.624, 4.631, 7.34], [4.256, 3.054, 6.142], [7.015, 5.874, 6.517], [8.949, 10.359, 5.6], [5.692, 9.024, 11.74], [7.37, 8.236, 5.475], [0.102, 10.473, 10.886], [3.783, 0.12, 7.17], [2.884, 4.448, 9.923], [3.461, 9.398, 6.139], [7.261, 8.803, 11.606], [7.291, 8.768, 8.681], [8.755, 1.414, 7.666], [8.965, 0.313, 14.47], [9.302, 4.37, 12.719], [7.858, 3.926, 10.179], [10.162, 1.131, 12.008], [5.279, 4.667, 11.875], [2.096, 7.242, 5.27], [6.136, 8.044, 7.791], [7.091, 1.838, 5.537], [2.842, 5.377, 13.202], [9.135, 4.276, 6.886], [0.604, 6.722, 5.757], [6.324, 7.329, 6.327], [3.176, 3.6, 8.522], [1.94, 3.035, 13.874], [0.129, 9.072, 11.585], [7.845, 2.319, 9.889], [7.843, 4.937, 8.904], [9.776, 2.42, 5.391], [7.547, 8.144, 10.146], [1.682, 8.34, 9.185], [1.421, 3.504, 6.556], [3.222, 7.095, 7.593], [9.123, 4.329, 11.114], [3.409, 7.758, 6.114], [8.639, 8.682, 7.722], [7.151, 6.495, 13.546], [4.869, 7.239, 5.606], [3.268, 9.229, 11.125], [10.0, 7.893, 5.492], [8.78, 8.806, 6.073], [1.519, 0.309, 10.076], [7.026, 10.352, 8.929], [6.613, 4.205, 11.134], [1.847, 4.24, 12.717], [5.758, 5.864, 12.931], [2.071, 3.727, 11.17], [5.224, 0.85, 6.946], [3.758, 9.966, 8.631], [0.331, 4.861, 12.946], [4.255, 4.979, 10.65], [0.204, 5.249, 5.136], [0.657, 6.54, 7.374], [2.564, 9.62, 9.713], [5.748, 2.313, 6.424], [9.474, 0.174, 9.743], [3.694, 5.893, 20.996], [6.157, 0.742, 19.198], [7.91, 2.415, 24.858], [0.85, 4.107, 19.156], [7.449, 5.818, 19.565], [4.76, 4.14, 20.72], [4.772, 7.638, 20.681], [3.297, 7.652, 19.243], [4.519, 1.87, 14.836], [2.66, 5.92, 24.852], [10.0, 7.66, 20.692], [10.351, 2.418, 24.801], [3.382, 4.175, 19.157], [7.912, 5.914, 24.853], [2.653, 9.419, 24.856], [10.305, 7.671, 22.844], [9.056, 7.667, 24.431], [6.016, 7.392, 18.974], [6.469, 9.415, 23.331], [0.986, 2.448, 21.147], [9.057, 0.664, 24.433], [6.895, 7.018, 15.086], [7.582, 4.162, 23.041], [0.958, 5.897, 21.153], [0.921, 0.718, 19.246], [3.803, 0.666, 24.431], [5.055, 0.665, 22.846], [7.584, 0.663, 23.045], [2.221, 2.403, 19.401], [5.056, 7.664, 22.844], [3.803, 7.668, 24.428], [3.806, 4.167, 24.432], [7.505, 9.504, 19.422], [8.943, 9.449, 20.907], [1.894, 5.888, 17.402], [1.22, 5.92, 23.325], [10.067, 0.682, 20.71], [8.954, 5.857, 20.948], [6.47, 5.914, 23.33], [7.583, 7.666, 23.043], [5.055, 4.166, 22.848], [10.307, 0.666, 22.845], [2.403, 2.53, 16.926], [10.352, 5.919, 24.798], [2.22, 5.86, 19.533], [6.233, 9.332, 21.03], [3.656, 2.385, 20.893], [2.333, 7.671, 23.037], [2.335, 0.67, 23.039], [3.703, 9.422, 20.964], [6.469, 2.412, 23.331], [7.435, 2.391, 19.651], [1.217, 9.42, 23.326], [6.182, 2.385, 21.229], [4.781, 0.653, 20.682], [10.347, 9.42, 24.8], [1.22, 2.419, 23.328], [2.658, 2.419, 24.857], [8.658, 4.071, 19.12], [0.94, 9.382, 21.147], [8.912, 2.409, 21.042], [6.203, 5.947, 21.171], [5.094, 9.415, 24.798], [9.057, 4.164, 24.428], [5.1, 2.415, 24.805], [5.102, 5.919, 24.804], [7.905, 9.416, 24.864], [2.334, 4.168, 23.041], [6.172, 4.078, 19.28], [10.083, 4.12, 20.728], [10.306, 4.165, 22.842], [2.2, 9.472, 19.52], [1.942, 9.267, 17.457], [1.676, 7.795, 12.908], [6.463, 7.359, 16.927], [9.829, 4.754, 16.884], [4.102, 10.102, 16.032], [4.754, 7.186, 16.632], [1.528, 2.054, 15.42], [2.284, 7.56, 15.405], [1.646, 0.349, 15.142], [10.211, 7.424, 16.393], [8.562, 1.128, 13.049], [10.384, 2.476, 15.819], [9.04, 2.944, 13.408], [3.412, 0.636, 19.091], [3.879, 4.852, 15.454], [4.798, 3.446, 12.82], [8.501, 7.657, 19.246], [7.382, 5.85, 17.404], [6.933, 9.068, 17.246], [8.628, 0.719, 19.152], [0.79, 7.595, 19.107], [8.325, 5.37, 13.572], [6.756, 1.676, 13.313], [1.374, 7.605, 16.904]]}, "structure_after_r2SCAN": {"cell_angstrom": [10.5, 10.5, 30.0], "elements": "Si Si O O O O Si Si O Si Si Si O O Si O O O O O Si Si Si O Si Si O O Si Si O Si O O O O O Si Si O O O O O O O O O O O Si O Si O O O Si O O O Si O O O O O O O O Si Si O O O O O Hf Hf Hf O O O Hf O O O O O Hf O Hf O Hf O O O O Hf O O Hf O Hf Hf Hf O O Hf Hf O Hf O O O O O Hf O O O O O Hf Hf Hf O Hf O Hf O O O O O O Hf O O O O O Hf O Hf O Ba W Ba Ba O W O O O W O O O Ba O O O O O O O O W", "tags": "111011101000100000101010100111110001000011100110010010100101111001100101112111111212122221212121122212221112112222121112212121122211112222221121111111111111111111111111", "positions_angstrom": [[5.023, 1.626, 13.279], [8.243, 0.929, 9.093], [2.031, 5.77, 9.541], [2.651, 1.291, 7.132], [4.454, 0.62, 12.144], [7.894, 10.069, 11.957], [4.366, 9.482, 12.121], [8.625, 1.405, 6.023], [7.592, 7.564, 12.63], [2.862, 2.906, 7.063], [1.826, 6.92, 8.416], [10.411, 3.842, 5.973], [4.079, 8.824, 13.524], [6.499, 3.457, 7.296], [7.624, 4.631, 7.34], [4.256, 3.054, 6.142], [7.015, 5.874, 6.517], [8.949, 10.359, 5.6], [5.675, 8.894, 11.387], [7.37, 8.236, 5.475], [0.075, 10.385, 10.925], [3.783, 0.12, 7.17], [2.859, 4.411, 9.904], [3.461, 9.398, 6.139], [7.242, 8.657, 11.517], [7.291, 8.768, 8.681], [8.755, 1.414, 7.666], [8.882, 0.113, 14.56], [9.298, 4.113, 12.639], [7.866, 3.872, 10.135], [10.102, 0.946, 12.137], [5.274, 4.471, 11.853], [2.096, 7.242, 5.27], [6.136, 8.044, 7.791], [7.091, 1.838, 5.537], [2.812, 5.157, 12.994], [9.135, 4.276, 6.886], [0.604, 6.722, 5.757], [6.324, 7.329, 6.327], [3.176, 3.6, 8.522], [2.19, 2.686, 13.586], [0.084, 8.936, 11.519], [7.746, 2.282, 9.838], [7.843, 4.937, 8.904], [9.776, 2.42, 5.391], [7.675, 8.071, 10.076], [1.614, 8.375, 9.082], [1.421, 3.504, 6.556], [3.222, 7.095, 7.593], [9.199, 4.108, 11.029], [3.409, 7.758, 6.114], [8.639, 8.682, 7.722], [7.153, 6.266, 13.436], [4.869, 7.239, 5.606], [3.2, 9.03, 11.057], [10.0, 7.893, 5.492], [8.78, 8.806, 6.073], [1.511, 0.264, 10.158], [7.026, 10.352, 8.929], [6.664, 4.179, 11.131], [1.862, 3.949, 12.604], [5.71, 5.632, 12.955], [1.988, 3.582, 11.008], [5.224, 0.85, 6.946], [3.758, 9.966, 8.631], [0.335, 4.428, 12.998], [4.259, 4.813, 10.642], [0.204, 5.249, 5.136], [0.657, 6.54, 7.374], [2.531, 9.588, 9.686], [5.748, 2.313, 6.424], [9.472, 0.211, 9.782], [3.801, 5.065, 20.691], [6.313, -0.06, 18.917], [8.038, 1.578, 24.548], [0.998, 3.286, 18.828], [7.574, 4.99, 19.271], [4.889, 3.317, 20.412], [4.861, 6.815, 20.418], [3.402, 6.836, 18.942], [4.224, 1.502, 14.683], [2.788, 5.083, 24.541], [10.119, 6.84, 20.39], [10.479, 1.581, 24.491], [3.533, 3.378, 18.834], [8.04, 5.077, 24.543], [2.781, 8.582, 24.545], [10.433, 6.834, 22.534], [9.184, 6.83, 24.12], [6.116, 6.603, 18.756], [6.597, 8.578, 23.02], [1.109, 1.636, 20.835], [9.185, -0.173, 24.123], [7.022, 6.664, 14.991], [7.71, 3.325, 22.731], [1.081, 5.075, 20.829], [1.086, -0.102, 18.979], [3.931, -0.171, 24.121], [5.183, -0.172, 22.536], [7.712, -0.174, 22.734], [2.376, 1.576, 19.033], [5.184, 6.827, 22.534], [3.931, 6.831, 24.118], [3.934, 3.33, 24.122], [7.663, 8.746, 19.192], [9.095, 8.642, 20.642], [1.966, 5.129, 17.074], [1.348, 5.083, 23.014], [10.217, -0.11, 20.419], [9.077, 5.034, 20.638], [6.598, 5.077, 23.019], [7.711, 6.83, 22.732], [5.183, 3.329, 22.538], [10.435, -0.171, 22.535], [2.596, 1.555, 16.801], [10.48, 5.082, 24.488], [2.344, 5.018, 19.211], [6.353, 8.53, 20.759], [3.792, 1.556, 20.543], [2.461, 6.834, 22.726], [2.462, -0.167, 22.729], [3.824, 8.6, 20.696], [6.596, 1.575, 23.021], [7.584, 1.59, 19.355], [1.345, 8.583, 23.015], [6.312, 1.562, 20.923], [4.926, -0.171, 20.386], [10.475, 8.583, 24.49], [1.348, 1.582, 23.017], [2.786, 1.582, 24.546], [8.797, 3.271, 18.798], [1.07, 8.534, 20.848], [9.04, 1.614, 20.75], [6.32, 5.109, 20.87], [5.222, 8.578, 24.488], [9.184, 3.327, 24.118], [5.228, 1.578, 24.494], [5.23, 5.082, 24.494], [8.033, 8.579, 24.553], [2.462, 3.332, 22.731], [6.311, 3.261, 18.989], [10.23, 3.3, 20.408], [10.434, 3.328, 22.532], [2.334, 8.663, 19.251], [1.988, 8.552, 17.196], [1.66, 7.616, 12.847], [6.575, 6.74, 16.826], [9.871, 4.005, 16.509], [4.209, 9.483, 15.981], [4.866, 6.722, 16.448], [2.005, 1.464, 15.071], [2.442, 6.905, 15.213], [1.874, -0.213, 14.64], [10.309, 6.718, 16.038], [8.477, 0.908, 13.129], [10.861, 1.99, 15.371], [8.793, 2.771, 13.392], [3.589, -0.237, 18.777], [3.915, 4.609, 15.182], [4.874, 3.181, 12.758], [8.608, 6.856, 18.961], [7.431, 5.127, 17.108], [7.11, 8.433, 17.118], [8.799, -0.071, 18.876], [0.889, 6.78, 18.769], [8.39, 5.24, 13.354], [6.616, 1.315, 13.478], [1.432, 6.878, 16.666]]}, "run_times": ["melt and quench of 2 cells with the learned potential PET-MAD, 64 runs (168 atoms): 2,217 to 6,016 s each on 4 vCPUs (AMD EPYC, Intel Xeon).", "r²SCAN relaxation, 128 runs (168 atoms): 144 to 1,282 s each on 16 vCPUs (AMD EPYC, Intel Xeon).", "HSE06 single point, 4 runs (168 atoms): 447 to 1,241 s each on 16 vCPUs (AMD EPYC, Intel Xeon)."]}